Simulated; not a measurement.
{"series": "BF* → B* + F* on Mo(110)", "what_changes": "the layer that covers the face", "about": "These values are gathered from the members' own records, and the series may have further members that aren't given here. A pair of members is compared in the methods that have both. The methods disagree on it if two put it in opposite orders, each by more than any stated margin, and it's otherwise too close to tell if one is within that margin. Signs are counted likewise. A percentage is null where the mean size is within the margin. Agreement between methods doesn't show that they're right.", "quantities": [{"quantity": "the top above the reactants, in eV", "methods_and_checks": ["Plane-wave PAW DFT. rev-vdW-DF2 made the structures and vibrations, from starts that learned potentials proposed, and r²SCAN+rVV10, optB88-vdW and RPBE are single points on those structures. optB88-vdW is close kin to rev-vdW-DF2, so their agreement shows little. RPBE has no dispersion, so it binds large fragments too weakly, to the slab and to each other. A star marks what is adsorbed. Energies are electronic, with no zero-point energy unless they say so. PET-MAD ran with D3 dispersion. A covered cell keeps its whole layer, and no barrier to getting through that is counted. Against 15 barriers of small molecules on Ru, Rh, Ir and NiAl, derived from measurements (three are those of functionals that match molecular beams, one of them RPBE), the mean absolute error was 0.41 eV (46% of the mean size) in rev-vdW-DF2, 0.50 (55%) in r²SCAN+rVV10, 0.35 (39%) in optB88-vdW and 0.16 (18%) in RPBE. On average rev-vdW-DF2 put the 7 from the gas 0.56 eV (77%) too low, the 5 splittings on the surface 0.29 eV (31%) too low and the 3 recombinations 0.28 eV (22%) too high. In rev-vdW-DF2, 29 differences between them of over 0.2 eV (0.87 on average) were 58% off, and 86% had the right sign. So rev-vdW-DF2 missed our pass mark (0.2 eV and 25%, with differences under 50% off and 85% right in sign). RPBE met it. Trends between faces are barely tested. No measured case had a halogen, a precursor or a large ligand, or was on Mo or a silicide. That check is of clean faces. Among spectators only two values were checked, water's binding among O on Ru and CO's barrier to burning among O on Rh (with 0.44 of a layer, against the measured 0.5), and the mean absolute error was 0.18 eV (20% of the mean size) in rev-vdW-DF2, 0.33 (37%) in r²SCAN+rVV10, 0.18 (21%) in optB88-vdW and 0.27 (30%) in RPBE. These are too few for a pass."], "members": [{"member": "none", "rev-vdW-DF2": 1.44, "r²SCAN+rVV10": 1.48, "optB88-vdW": 1.44, "RPBE": 1.54}, {"member": "B*, 26 in the cell, or 23.2 a nm²", "note": "Its own record lists doubts.", "rev-vdW-DF2": 1.36, "r²SCAN+rVV10": 1.56, "optB88-vdW": 1.37, "RPBE": 1.49}], "agreement": {"margin": 0.05, "all methods but RPBE": {"on_each_member's_sign": {"agree": 2, "disagree": 0}, "on_each_pair's_order": {"agree": 0, "disagree": 1}}, "all methods": {"on_each_member's_sign": {"agree": 2, "disagree": 0}, "on_each_pair's_order": {"agree": 0, "disagree": 1}}, "r²SCAN+rVV10 against rev-vdW-DF2": {"on_each_member's_sign": {"agree": 2, "disagree": 0}, "on_each_pair's_order": {"agree": 0, "disagree": 1}, "mean_difference": 0.12, "mean_absolute_difference_as_percent_of_the_mean_size": 8.6, "mean_absolute_difference_in_changes_between_members_as_percent_of_their_mean_size": 200.0}, "optB88-vdW against rev-vdW-DF2": {"on_each_member's_sign": {"agree": 2, "disagree": 0}, "on_each_pair's_order": {"agree": 1, "disagree": 0}, "mean_difference": 0.005, "mean_absolute_difference_as_percent_of_the_mean_size": 0.4, "mean_absolute_difference_in_changes_between_members_as_percent_of_their_mean_size": 12.5}, "RPBE against rev-vdW-DF2": {"on_each_member's_sign": {"agree": 2, "disagree": 0}, "on_each_pair's_order": {"agree": 0, "disagree": 0, "too_close_to_tell": 1}, "mean_difference": 0.115, "mean_absolute_difference_as_percent_of_the_mean_size": 8.2, "mean_absolute_difference_in_changes_between_members_as_percent_of_their_mean_size": 37.5}}}]}